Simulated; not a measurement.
{"formula": "C7H3Br2NO", "space_group": "P-1", "property": "effective masses", "method": {"name": "r²SCAN+rVV10 without spin–orbit coupling or phonons, as the bare bands' conductivity masses, averaged over each edge's carriers at 300 K", "program": "The DFT code and BoltzTraP2 26.3.1"}, "notes": ["A carrier's mass is the harmonic mean over directions.", "The distance to the next band is the least at one k-point, among the states within 0.1 eV of the edge.", "Coordinates of k are in the reciprocal axes of the conventional cell.", "The remaining notes are on the crystal's structure and ground state.", "In a crystal of molecules, the gap in r²SCAN+rVV10 was typically 35 to 45% narrower than by G₀W₀ in our tests."], "values": {"electron_mass_mₑ": 6.6, "electron_masses_by_direction_mₑ": {"at 18° from [1−10]": 4.1, "at 12° from [11−1]": 6.3, "at 18° from [101]": 19}, "electron_density_of_states_mass_mₑ": 6.8, "effective_density_of_conduction_states_at_300_K_per_cm3": 4.5e+20, "conduction_bottom_at": "near k = (0.22, 0.11, −0.18)", "distance_to_the_next_conduction_band_eV": 0.04, "hole_mass_mₑ": 8.9, "hole_masses_by_direction_mₑ": {"at 3° from [111]": 3.9, "at 23° from [10−1]": 22, "at 19° from [1−11]": 30}, "hole_density_of_states_mass_mₑ": 9.5, "effective_density_of_valence_states_at_300_K_per_cm3": 7.4e+20, "valence_top_at": "zone-boundary point k = (0.5, −0.5, 0)", "distance_to_the_next_valence_band_eV": 0.0}, "structure": {"cell": {"a": 8.075, "b": 9.014, "c": 11.551, "alpha": 95.13, "beta": 108.1, "gamma": 106.93}, "sites": [["C", "2i", 0.1205, 0.2348, 0.4469], ["C", "2i", 0.1239, 0.4159, 0.62], ["C", "2i", 0.1595, 0.1043, 0.4073], ["C", "2i", 0.1648, 0.2846, 0.5745], ["C", "2i", 0.2327, 0.6222, 0.0715], ["C", "2i", 0.2426, 0.0208, 0.4907], ["C", "2i", 0.247, 0.2038, 0.6606], ["C", "2i", 0.2635, 0.4905, 0.0193], ["C", "2i", 0.2611, 0.6566, 0.1964], ["C", "2i", 0.2842, 0.0738, 0.6177], ["C", "2i", 0.3306, 0.3968, 0.0997], ["C", "2i", 0.3288, 0.5603, 0.2736], ["C", "2i", 0.3655, 0.4302, 0.2255], ["C", "2i", 0.3673, 0.601, 0.4028], ["H", "2i", 0.0544, 0.2969, 0.3812], ["H", "2i", 0.1832, 0.5213, 0.8507], ["H", "2i", 0.2344, 0.7575, 0.2347], ["H", "2i", 0.2793, 0.2424, 0.7589], ["H", "2i", 0.3279, 0.8435, 0.5116], ["H", "2i", 0.4212, 0.3585, 0.2866], ["O", "2i", 0.2303, 0.4489, 0.8987], ["O", "2i", 0.2762, 0.8958, 0.4458], ["N", "2i", 0.0923, 0.5206, 0.6632], ["N", "2i", 0.4003, 0.6404, 0.508], ["Br", "2i", 0.0964, 0.0307, 0.2357], ["Br", "2i", 0.1502, 0.7547, 0.9655], ["Br", "2i", 0.3666, 0.2158, 0.0306], ["Br", "2i", 0.3891, 0.9585, 0.731]], "relaxed_in": "r²SCAN+rVV10", "starting_structure": "a measured one from the Crystallography Open Database"}, "ground_state": {"method": "r²SCAN+rVV10", "program": "dft", "energy_above_hull_meV_per_atom": 332, "magnetic_order": "none"}, "notes_on_the_results": {"on_the_method": {"known_error": "We have no test on crystals of molecules or on bands as narrow as its electrons' and holes', whose masses depend strongly on the functional, and whose real carriers often hop as small polarons."}}, "run_times": {"this_property": ["r²SCAN+rVV10 single point with band energies, 6 runs (56 atoms, 18 k-points): from 22 s (bands at 2 k-points) to 2.5 min (bands at 320 k-points) on 16 vCPUs (Intel Xeon), summing to 8.7 min.", "BoltzTraP2, band interpolation and Boltzmann transport (56 atoms, 12 bands, 462 irreducible k-points): 7 s on 4 vCPUs (AMD EPYC).", "Together these used 2.3 vCPU-hours."]}}